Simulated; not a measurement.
{"formula": "CsAsSe2", "space_group": "P2_1/c", "property": "electric field gradients and quadrupole couplings", "method": {"name": "r²SCAN+rVV10", "program": "dft", "known_error": "In our tests on 74 crystals, 83 quadrupole couplings of various elements lay typically 10% from the measured ones, and within 25% four times in five, though small ones can be far off."}, "notes": ["The gradients are for atoms at rest. Vzz is the tensor's principal value of largest size. A coupling is the size of eQVzz/h, for the isotope's tabulated quadrupole moment Q (Stone, IAEA, INDC(NDS)-0833, 2021). A site's number counts its element's sites in the structure's order.", "The remaining notes are on the crystal's structure and ground state.", "The gap in r²SCAN+rVV10 is typically 20 to 30% too narrow, by our tests."], "structure": {"cell": {"a": 7.15, "b": 14.701, "c": 11.251, "beta": 115.14}, "sites": [["Cs", "4e", 0.1879, 0.2012, 0.0433], ["Cs", "4e", 0.2854, 0.6068, 0.0675], ["As", "4e", 0.0352, 0.5106, 0.3291], ["As", "4e", 0.4179, 0.5605, 0.6584], ["Se", "4e", 0.1689, 0.094, 0.3538], ["Se", "4e", 0.2175, 0.1014, 0.7508], ["Se", "4e", 0.307, 0.6234, 0.4367], ["Se", "4e", 0.32, 0.6758, 0.7612]], "relaxed_in": "r²SCAN+rVV10", "starting_structure": "a measured one from the Crystallography Open Database"}, "values": {"sites": {"Cs1": {"Vzz_1e21_V_per_m2": 5.26, "asymmetry": 0.53, "isotope": "133Cs", "quadrupole_coupling_size_MHz": 0.436, "highest_NQR_line_MHz": 0.091}, "Cs2": {"Vzz_1e21_V_per_m2": 5.94, "asymmetry": 0.52, "isotope": "133Cs", "quadrupole_coupling_size_MHz": 0.493, "highest_NQR_line_MHz": 0.103}, "As1": {"Vzz_1e21_V_per_m2": -18.9, "asymmetry": 0.32, "Vzz_axis": "at 38° to its shortest bond (to Se)", "isotope": "75As", "quadrupole_coupling_size_MHz": 142, "highest_NQR_line_MHz": 72.2}, "As2": {"Vzz_1e21_V_per_m2": -20.0, "asymmetry": 0.3, "Vzz_axis": "at 38° to its shortest bond (to Se)", "isotope": "75As", "quadrupole_coupling_size_MHz": 151, "highest_NQR_line_MHz": 76.5}, "Se1": {"Vzz_1e21_V_per_m2": 44.5, "asymmetry": 0.09}, "Se2": {"Vzz_1e21_V_per_m2": -40.2, "asymmetry": 0.62}, "Se3": {"Vzz_1e21_V_per_m2": -38.4, "asymmetry": 0.36}, "Se4": {"Vzz_1e21_V_per_m2": 43.7, "asymmetry": 0.13}}}, "ground_state": {"method": "r²SCAN+rVV10", "program": "dft", "energy_above_hull_meV_per_atom": 0, "magnetic_order": "none"}, "notes_on_the_results": {"notes": ["By Löwdin's projections, As1's p orbital along the axis of Vzz holds 1.14 electrons, and the two across it 0.88 each on average; As2's p orbital along the axis of Vzz holds 1.15 electrons, and the two across it 0.88 each on average. These counts move charge from anions to cations, so they compare only between sites with like neighbours, and to about 0.03 electron. In our tests such counts followed large changes of a gradient, but not always those of about 10%."]}, "run_times": {"this_property": ["r²SCAN+rVV10 single point with electric field gradients (32 atoms, 40 k-points): 51 s on 16 vCPUs (Intel Xeon).", "r²SCAN+rVV10 single point (32 atoms, 40 k-points): 87 s on 16 vCPUs (Intel Xeon).", "Together these used 37 vCPU-minutes."]}}